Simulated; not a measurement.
{"formula": "Ce2ThSi6", "space_group": "P6/mmm", "property": "relaxed structure and formation energy", "method": {"name": "r²SCAN", "program": "our DFT code", "known_error": "On alloys and other crystals with few anions or none in our tests, it missed measured formation enthalpies by 0.05 eV per atom and volumes by 1.5% on average. Its competing phases and elements may have used any of our builds. Put on one zero, their energies agreed within 0.13 meV per atom in nine of ten, but about one magnetic run in fifty ended in another state."}, "notes": ["A learned potential took the relaxation's first steps, and DFT finished it. No distortion of lower symmetry was looked for, except any that an order of spins or orbitals brings, so the crystal may be unstable against one.", "The values with spin–orbit coupling rest on a further run, with no atom moved and the spins started along c. All the others leave it out. In our tests on ThN and ThTe, the coupling raised the formation energy by 0.01 eV per atom in our DFT code, but by 0.06 and 0.03 in VASP.", "The hull is built from a list of measured and predicted phases of these elements, in the same method. Most of those were relaxed by a learned potential and then loosely by DFT, which in a few left the potential's cell as it was.", "In our tests the cohesive energies of Th to Cm missed by up to 1 eV per atom.", "The states at the Fermi level are averaged over about 0.1 eV.", "The formation energy is relative to fcc Ce, fcc Th and diamond Si.", "Our list of phases has no other structure of this formula, so none was compared.", "r²SCAN leaves the 4f electron of trivalent Ce at the Fermi level, which can make an insulator a metal. A partly filled 4f shell has several states in r²SCAN, and a calculation can end in one that is up to 0.1 eV per atom above the lowest.", "Thorium has no stable isotope, so this crystal is radioactive.", "The moment on Ce is the spin alone, without the orbital moment, which opposes the spin and is usually larger."], "caution": "Some of these results are doubtful; see the notes after them.", "values": {"formation_energy_eV_per_atom": -0.656, "energy_above_hull_meV_per_atom": 4, "cohesive_energy_eV_per_atom": 5.31, "band_gap_eV": 0.0, "states_at_fermi_level_per_eV_per_atom": 0.66, "unenhanced_sommerfeld_coefficient_mJ_per_K2_per_mol_of_atoms": 1.56, "density_g_per_cm3": 6.22, "volume_Å3_per_atom": 20.18, "magnetic_order": "antiferromagnetic", "kind_of_order_is_decided_in_this_method": true, "net_moment_μB_per_formula_unit": 0.0, "formation_energy_with_spin_orbit_eV_per_atom": -0.656, "band_gap_with_spin_orbit_eV": 0.0, "states_at_fermi_level_with_spin_orbit_per_eV_per_atom": 0.68, "dimensions_of_bonding": 3, "is_polar": false, "nearest_neighbours_Å": {"Si–Si": 2.35, "Ce–Si": 3.15, "Th–Si": 3.16}, "neighbours": {"Ce": "12 Si at 3.15 Å", "Th": "12 Si at 3.16 Å", "Si": "3 Si (1 at 2.35 and 2 at 2.36 Å), 4 Ce at 3.15 Å and 2 Th at 3.16 Å"}, "lowest_mixture_of_other_formulas": [{"formula": "CeSi2", "space_group": "I4_1/amd", "share_of_atoms": 0.667, "formation_energy_eV_per_atom": -0.676, "structure_is_from": "the Materials Project"}, {"formula": "ThSi2", "space_group": "P6/mmm", "share_of_atoms": 0.333, "formation_energy_eV_per_atom": -0.628, "structure_is_from": "the Materials Project"}], "energy_above_that_mixture_meV_per_atom": 4}, "structure": {"cell": {"a": 7.074, "c": 4.191}, "sites": [["Ce", "2c", "1/3", "2/3", 0], ["Th", "1a", 0, 0, 0], ["Si", "6k", 0.3338, 0, 0.5]], "relaxed_in": "r²SCAN", "before_relaxation": {"source": "a calculated one from the Alexandria database", "space_group": "P6/mmm", "cell": {"a": 7.075, "c": 4.145}, "sites": [["Ce", "2c", "1/3", "2/3", 0], ["Th", "1a", 0, 0, 0], ["Si", "6k", 0.3344, 0, 0.5]]}}, "notes_on_the_results": {"notes": ["The relaxed crystal is itself among the listed phases, one from Alexandria.", "Only some starts reach its moments, and DFT often gives such a metal moments that the real one lacks, so this one's may not be real.", "In its magnetic order, a distortion strains the crystal by up to 0.5%, which is averaged out in the structure that is given."]}, "run_times": {"relaxation_and_ground_state": ["The learned potential PET-MAD, first guess at the structure, which DFT may not use (9 atoms): 10 s on 4 vCPUs (Intel Xeon).", "Our DFT code, r²SCAN single point, 10 runs (9 atoms): from 6 s (96 k-points, spin-polarised) to 23 s (576 k-points, spin-polarised) on 4 vCPUs, summing to 1.8 min.", "Our DFT code, r²SCAN single point, 10 runs (18 atoms): from 10 s (180 k-points, spin-polarised, light settings) to 58 s (288 k-points, spin-polarised) on 16 vCPUs (Intel Xeon), summing to 3.8 min.", "Our DFT code, r²SCAN relaxation, 2 runs (9 atoms, 243 k-points, 5 steps): 8 to 14 s each on 4 vCPUs.", "Our DFT code, r²SCAN relaxation, 2 runs (spin-polarised, 5 steps): 24 s (9 atoms, 243 k-points) and 34 s (18 atoms, 112 k-points) on 16 vCPUs (Intel Xeon).", "Our DFT code, r²SCAN single point with band energies (18 atoms, 288 k-points, bands at 130 k-points, spin-polarised): 62 s on 16 vCPUs (Intel Xeon).", "Our DFT code, r²SCAN single point with density of states (18 atoms, 48 k-points, 384-point k-mesh for the density of states, spin-polarised): 25 s on 16 vCPUs (Intel Xeon).", "Our DFT code, r²SCAN+SOC single point with density of states (18 atoms, 48 k-points, 384-point k-mesh for the density of states): 2.3 min on 16 vCPUs (Intel Xeon).", "Together these used 2.4 vCPU-hours."]}}